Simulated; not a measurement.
{"formula": "ZnCr2O6", "space_group": "C2/m", "property": "relaxed structure and formation energy", "method": {"name": "r²SCAN+U (U = 1 eV on Cr)", "program": "dft", "known_error": "On oxides and halides with a U in our tests, it missed measured formation enthalpies by 0.03 eV per atom and volumes by 1% on average. Its competing phases and elements may have used any of our builds. Put on one zero, their energies agreed within 0.13 meV per atom in nine of ten, but about one magnetic run in fifty ended in another state."}, "notes": ["A learned potential took the relaxation's first steps, and DFT finished it. No distortion of lower symmetry was looked for, except any that an order of spins or orbitals brings, so the crystal may be unstable against one.", "The hull is built from a list of measured and predicted phases of these elements, in the same method. Most of those were relaxed by a learned potential and then loosely by DFT, which in a few left the potential's cell as it was.", "The energies of the metals with a U, and of O₂, F₂ and Cl₂, each have a shift that is fitted to measured formation enthalpies.", "A label such as O1 counts that element's sites, in the structure's order.", "The formation energy is relative to hcp Zn, Cr's fitted energy and O₂'s fitted energy.", "Its gap is called direct or indirect in the zone of the magnetic cell, which is twice as large as the crystal's primitive cell and folds its bands.", "r²SCAN+U can choose the wrong magnetic order, or give one to a crystal that really has none."], "caution": "Some of these results are doubtful; see the notes after them.", "structure": {"cell": {"a": 9.72, "b": 3.531, "c": 6.616, "beta": 101.97}, "sites": [["Zn", "2a", 0, 0, 0], ["Cr", "4i", 0.2409, 0, 0.679], ["O", "4i", 0.093, 0, 0.7484], ["O", "4i", 0.227, 0, 0.3866], ["O", "4i", 0.3802, 0, 0.8833]], "relaxed_in": "r²SCAN+U (U = 1 eV on Cr)", "before_relaxation": {"source": "a calculated one from the Alexandria database", "space_group": "C2/m", "cell": {"a": 10.021, "b": 3.615, "c": 6.714, "beta": 101.57}, "sites": [["Zn", "2a", 0, 0, 0], ["Cr", "4i", 0.2452, 0, 0.6793], ["O", "4i", 0.1017, 0, 0.7592], ["O", "4i", 0.2286, 0, 0.3869], ["O", "4i", 0.3869, 0, 0.8746]]}}, "values": {"formation_energy_eV_per_atom": -1.705, "energy_above_hull_meV_per_atom": 122, "band_gap_eV": 0.79, "gap_is_direct": false, "least_direct_gap_eV": 1.28, "density_g_per_cm3": 3.97, "volume_Å3_per_atom": 12.34, "magnetic_order": "antiferromagnetic", "kind_of_order_is_decided_in_this_method": true, "net_moment_μB_per_formula_unit": 0.0, "dimensions_of_bonding": 3, "is_polar": false, "nearest_neighbours_Å": {"Cr–O": 1.6, "Zn–O": 2.05}, "neighbours": {"Zn": "6 O (2 at 2.05 and 4 at 2.17 Å) [ZnO₆ octahedron, angles 71 to 109°]", "Cr": "5 O at 1.60 to 1.91 Å [distorted CrO₅ square pyramid]", "O1": "1 Cr at 1.60 Å and 1 Zn at 2.05 Å (Cr–O–Zn 144°)", "O2": "3 Cr (2 at 1.86 and 1 at 1.91 Å)", "O3": "1 Cr at 1.70 Å and 2 Zn at 2.17 Å"}, "shortest_distances_of_other_pairs_Å": {"Cr–Cr": 2.99, "Zn–Cr": 3.43, "Zn–Zn": 3.53}, "lowest_mixture_of_other_formulas": [{"formula": "ZnCrO4", "space_group": "Cmcm", "share_of_atoms": 0.667, "formation_energy_eV_per_atom": -1.701, "structure_is_from": "the Materials Project"}, {"formula": "CrO2", "space_group": "P4_2/mnm", "share_of_atoms": 0.333, "formation_energy_eV_per_atom": -2.077, "structure_is_from": "the Materials Project"}], "energy_above_that_mixture_meV_per_atom": 122}, "notes_on_the_results": {"notes": ["Through its 6 O, Zn shares edges with 2 Zn, and corners with 6 Cr. Through its 5 O, Cr shares edges with 2 Cr, and corners with 3 Zn and 2 Cr (Cr–O–Cr 143°).", "Learned potentials relaxed some other structures of this formula and put them higher, and DFT didn't calculate them. The nearest is in space group Imm2, and is estimated to lie about 130 meV per atom higher.", "The relaxed crystal is itself among the listed phases, one built by analogy with a form of ZnV₂O₆.", "Occupations of the d shells' natural orbitals, out of 1 for each spin, with U = 1 eV on Cr: Cr, majority 0.95, 0.46, 0.45, 0.43, 0.37 and minority 0.39, 0.38, 0.34, 0.31, 0.20.", "The electrons with a U may settle in several states, and this is the lowest that a search found in this cell.", "In our tests on oxides of tetravalent or pentavalent Cr, so narrow a gap in r²SCAN with a U was typically a quarter of HSE06's. So it may be several times too narrow, though the only one that we could set against measurement was too wide."]}, "run_times": {"relaxation_and_ground_state": ["The learned potential PET-OMat, first guess at the structure, which DFT may not use (9 atoms): 10 s on 4 vCPUs (AMD EPYC).", "r²SCAN+U single point, 20 runs: from 8 s (9 atoms, 120 k-points, light settings) to 18 s (9 atoms, 162 k-points, spin-polarised, light settings) on 4 vCPUs (AMD EPYC), summing to 4.4 min.", "r²SCAN+U single point, 9 runs (spin-polarised): from 8 s (18 atoms, 60 k-points, light settings) to 18 s (18 atoms, 192 k-points) on 16 vCPUs, summing to 94 s.", "r²SCAN+U search for the lowest filling of the orbitals, 2 runs (spin-polarised, light settings): 9 s (18 atoms, 15 k-points) and 23 s (9 atoms, 30 k-points) on 4 vCPUs (AMD EPYC).", "r²SCAN+U relaxation (9 atoms, 192 k-points, spin-polarised, 8 steps): 18 s on 16 vCPUs (AMD EPYC).", "r²SCAN+U single point with band energies, 2 runs (18 atoms, 192 k-points, spin-polarised): 21 s (bands at 39 k-points) and 28 s (bands at 169 k-points) on 16 vCPUs (AMD EPYC).", "Together these used 63 vCPU-minutes."]}}